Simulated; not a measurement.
{"title": "Diffusion of Rh through ZrSi₂, by Zr vacancies", "method": "Plane-wave PAW DFT in our DFT code, in a neutral periodic cell of the ideal crystal, of fixed size, at 0 K, with no zero-point energy or spin–orbit coupling. The learned potential PET-MAD-S 1.6 proposed starting structures, and gives none of the values. r²SCAN relaxed them with quicker settings: a 2×2×2 k-mesh, a smearing of 0.2 eV, coarser grids, larger cores for a host's late metals, and plane waves that fade out around 390 eV. r²SCAN's energies are single points at those structures, on a 5×5×5 mesh (interpolated from a coarser one) with that cutoff at 450 eV and a search for lower electronic and magnetic states, and are extrapolated from a smearing of 0.1 eV to none. PBEsol, RPBE and optB86b-vdW gave single points on the coarse mesh, with spin only where r²SCAN has moments and with those structures stretched to each one's own lattice, and take r²SCAN's correction for the mesh.", "search": "The potential found 33 forms and tried 203 paths between them. r²SCAN then made 23 relaxations, screened the saddles that could matter by single points, and made 21 climbing-image elastic bands, from bent starts. No saddle's vibrations were calculated. The search allows one vacancy, within 6.6 Å of the guest, and at most one host atom on a wrong site, so it leaves out clusters of vacancies. This is diffusion through the perfect lattice, while in a real film grain boundaries are often much faster.", "definitions": "The migration barrier is the highest saddle of the lowest path found on which the guest can travel without end, over the defect's lowest form. The pair has to travel as a whole, so the vacancy must also get round the guest, or leave it and come back. A binding energy is positive where the two attract. The activation energies are the highest saddle over the lone guest on its site, with and without the cost of making the vacancy, and hold at low temperature while few guests are paired. But where a vacancy costs less than the binding energy, most guests on these sites are paired in equilibrium, so the one with equilibrium vacancies counts from the pair, and equals the migration barrier. Clusters aren't allowed for. A guest that prefers another sort of site has to pay that difference too. A removed host atom goes to a reservoir at either of two limits. Each is where the host meets that pure element (hexagonal close-packed Zr; diamond-cubic Si) or, if that comes first, where the other element's vacancies cost nothing. Each method has its own limits, which are named as in r²SCAN. These are outer bounds, which ignore antisites, the host's other compounds and any that the guest would form. A relaxation volume is by how much the defect would swell the crystal at a fixed shape (which the bulk modulus also assumes), and directions are on the conventional cell's three axes.", "known_errors": "Against measurements, the main method's activation energies with equilibrium vacancies, taken at a pure element's chemical potential or midway between the two and not at these records' narrower limits, were 51% off on average (2.25 eV, and at worst 101% too high, for Mo in MoSi₂) for 10 cases in TiC, ZrC, NbC, NiAl, MoSi₂, TiSi₂, CoSi₂ and TiN, and 9 were too high. That misses our mark for the values. The other functionals erred alike. The cell's size and the search's limits explain a part. The rest, which wasn't tested, is probably that real samples are off stoichiometry, and diffuse by clusters of defects or along boundaries. So diffusion in a real film may be many decades faster. The barrier wasn't checked apart from the other terms. In tests, a final mesh 1.6 times as dense moved 9 barriers by 0.01 eV on average (0.4% of their size, and 0.03 eV at most), and 21 vacancies' formation energies by 0.03 eV on average (1.4% of their size, and 0.13 eV at most). Cells of twice the size moved 14 barriers by 0.09 eV on average (3.0% of their size, and 0.39 eV at most), and 12 vacancies' formation energies by 0.07 eV on average (2.3% of their size, and 0.29 eV at most). VASP in our DFT code's place moved 7 barriers by 0.01 eV on average (0.3% of their size, and 0.02 eV at most), and 4 vacancies' formation energies by 0.01 eV on average (0.3% of their size, and 0.02 eV at most). The search can miss a lower path or form. Of 53 routes that a test searched again, twice as hard and with other potentials, 4 ended with a saddle or a resting form over 0.1 eV lower, and 2 with one that much higher, by up to 23% of the barrier. Binding energies are less sure in proportion. The denser mesh moved 7 of them by 0.03 eV on average (9% of their size, and 0.06 eV at most), and the larger cells moved 10 by 0.04 eV (10%, and 0.14 eV at most).", "host": {"name": "ZrSi₂", "structure": "ZrSi₂ type (C49)", "space_group": "Cmcm (63)", "r²SCAN lattice constants, Å": [3.688, 14.868, 3.666], "r²SCAN bulk modulus, GPa": 133, "supercell": "120 sites, at least 13.93 Å from their images", "formation energy, eV per atom": {"r²SCAN": -0.66, "PBEsol": -0.76, "RPBE": -0.63, "optB86b-vdW": -0.67}, "r²SCAN mean Bader charges, e": {"Zr": 1.44, "Si": -0.72}, "r²SCAN chemical potentials, in eV from the pure elements'": {"Zr-rich (where Si vacancies cost nothing)": {"Zr": -0.4, "Si": -0.79}, "Si-rich": {"Zr": -1.99, "Si": 0.0}}}, "no_result": "The highest saddle of the lowest path wasn't converged in r²SCAN.", "the lowest form, in r²SCAN": {"form": "The guest lies off the sites, 0.81 Å from the nearest. Empty sites: Zr (0.8 Å from the guest), Zr (3.5 Å from the guest).", "guest's nearest atoms' distances, Å": {"Si": [2.31, 2.4, 2.4, 2.48, 2.54, 2.54]}, "guest's Bader charge, e": -1.16, "guest's Bader volume, Å³": 19.1, "guest's moment, μB": 0.0, "relaxation volume, Å³": -11.6, "atoms around the guest (x y z from it, Å)": "Si 0.00 -1.48 1.77; Si 1.89 -1.45 -0.21; Si -1.89 -1.45 -0.21; Si 0.00 -1.39 -2.05; Si -1.43 1.44 1.53; Si 1.43 1.45 1.53; Si 1.67 1.57 -1.98; Si -1.68 1.57 -1.98"}, "run_times": ["r²SCAN relaxation of the perfect supercell, in our DFT code (120 atoms): 83 s on 16 vCPUs (AMD EPYC).", "r²SCAN single points at the full cutoff, on the fine mesh with a search for lower electronic states, and on the coarse mesh, in our DFT code, 13 runs (119 to 120 atoms): 28 to 39 s each on one H100.", "single points in PBEsol, RPBE, optB86b-vdW, in our DFT code, 4 runs (119 to 120 atoms): 11 to 48 s each on one H100.", "relaxations of a reference crystal or molecule in each functional, in our DFT code, 8 runs (1 to 8 atoms): 6 to 79 s each on 8 vCPUs (AMD EPYC).", "a search for forms and paths with the learned potential PET-MAD-S 1.6, which only proposes structures (119 atoms): 2,958 s on 8 vCPUs (AMD EPYC).", "a stretch of the search for the lowest path, which is many r²SCAN relaxations and elastic bands, in our DFT code (119 atoms): 688 s on one H100.", "a search for single sites' forms with the learned potential PET-MAD-S 1.6, which only proposes structures, 2 runs (119 to 120 atoms): 181 to 249 s each on 4 vCPUs (AMD EPYC, Intel Xeon).", "r²SCAN relaxations of one site, in our DFT code, 2 runs (119 to 120 atoms): 183 to 412 s each on 8 vCPUs (AMD EPYC, AMD EPYC 9755)."]}